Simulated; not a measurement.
{"formula": "AgBr", "space_group": "Fm-3m", "property": "the gap and the moments in a hybrid functional", "method": {"name": "a hybrid functional, starting from the crystal as relaxed in r²SCAN", "program": "dft", "settings": {"hybrid": "r2SCANh"}, "run_in": "r²SCANh", "as_run": ["The DFT code calculated the crystal as relaxed in r²SCAN, with no atom moved, in r²SCANh, which has 10% exact exchange at every range, with the rest of exchange and correlation from r²SCAN."], "in_general": "Bands and any moments are made self-consistent in the hybrid from the ground state's magnetic order, with atoms held and without spin–orbit coupling. The less a crystal screens, the more exact exchange it needs. In our tests against 125 nonmagnetic solids' measured gaps, HSE06 was mostly nearer where PBE0 gave under 5 eV, which averaged 0.5 too wide. PBE0 was nearer above. Beyond 6.5 eV both fell short. The DFT code gives the levels and the moments, and our own scripts find the band edges among them."}, "notes": ["The DFT code calculated the crystal as relaxed in r²SCAN, with no atom moved, in r²SCANh, which has 10% exact exchange at every range, with the rest of exchange and correlation from r²SCAN."], "values": {"band_gap_by_r²SCANh_in_eV": 2.01}, "structure": {"cell": {"a": 5.785}, "sites": [["Ag", "4a", 0, 0, 0], ["Br", "4b", 0.5, 0.5, 0.5]], "relaxed_in": "r²SCAN", "starting_structure": "a measured one from the Crystallography Open Database"}, "notes_on_the_results": {"notes": ["Band gap (r²SCANh): 2.01 eV, indirect, from L to Γ. The least direct gap is 3.86 eV, at Γ. r²SCAN's own gap is 1.29 eV, and its least direct gap is 3.20 eV."]}, "run_times": {"this_calculation": ["r²SCANh single point with band energies (2 atoms, 7×7×7 k-mesh, bands at 2 k-points): 2.1 min on 16 vCPUs (Intel Xeon)."]}}